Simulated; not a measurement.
{"formula": "NiP2", "space_group": "C2/c", "property": "relaxed structure and ground state", "method": {"name": "vdW-DF-cx", "program": "VASP 6.6.1", "in_general": "The crystal is relaxed with density functional theory in VASP, a plane-wave PAW code, using vdW-DF-cx, a nonlocal van der Waals functional, with spin. DFT starts from a learned potential's guess (PET-MAD or PET-OMat) where that lies near the starting structure, and from the starting structure too where the guess goes far. A few collinear magnetic orders are tried wherever a moment survives, and the relaxation keeps the starting symmetry unless such an order lowers it. All this is at 0 K, for perfectly ordered crystals, without zero-point energy, spin–orbit coupling or a Hubbard U. VASP gives the energies, forces and stresses, and our own optimiser moves the atoms and the cell, with the stress corrected for the finite cutoff."}, "structure": {"cell": {"a": 6.336, "b": 5.593, "c": 5.601, "beta": 119.74}, "sites": [["Ni", "4c", 0.25, 0.25, 0], ["P", "8f", 0.2011, 0.1135, 0.3355]], "relaxed_in": "vdW-DF-cx", "starting_structure": "a measured one from the Crystallography Open Database", "before_relaxation": {"space_group": "C2/c", "cell": {"a": 6.352, "b": 5.604, "c": 5.621, "beta": 119.62}, "sites": [["Ni", "4c", 0.25, 0.25, 0], ["P", "8f", 0.1995, 0.1153, 0.3361]]}}, "values": {"volume_Å3_per_atom": 14.36, "density_g_per_cm3": 4.65, "formation_energy_eV_per_atom": -0.404, "band_gap_eV": 0.26, "least_direct_gap_eV": 0.29, "magnetic_order": "none"}, "measured": ["Measured at an unlisted temperature: a = 6.352 Å, b = 5.604 Å, c = 5.621 Å and β = 119.62° (Kristallografiya 45, 974, 2000; COD 1526196). The relaxed volume is 0.9% smaller. In the measured cell, the relaxed fractional coordinates put every atom within 0.02 Å of its measured place."], "notes_on_the_results": {"notes": ["Relaxed NiP₂: space group C2/c, 6 atoms in the primitive cell, 14.36 Å³ per atom, 4.65 g/cm³", "Neighbours: Ni has 4 P at 2.19 Å [NiP₄ square]. P has 2 Ni at 2.19 Å and 2 P at 2.23 Å. The shortest Ni–Ni distance is 3.01 Å.", "Formation energy: −0.404 eV per atom, from ferromagnetic fcc Ni (space group Fm-3m) and black P (space group Cmce; measured enthalpies start from red P or else from white P, which lies higher).", "Magnetism: no moments survive from a start with parallel spins.", "Band gap (vdW-DF-cx): 0.26 eV, indirect, from a point near k = (0.43, 0.2, −0.41) to a point near k = (0.5, 0, −0.6). The least direct gap is 0.29 eV, at a point near k = (0.5, 0, −0.59). Here k is in the reciprocal axes of the conventional cell."]}, "run_times": {"this_calculation": ["VASP, vdW-DF-cx single point, 3 runs (6 atoms): from 24 s (60 k-points, spin-polarised, light settings) to 41 s (256 k-points) on 16 vCPUs (AMD EPYC), summing to 99 s.", "The learned potential PET-OMat, finite-difference Hessian to precondition DFT's relaxation (6 atoms): 5 s on 4 vCPUs (AMD EPYC).", "VASP, vdW-DF-cx relaxation (6 atoms, 120 k-points, 4 steps): 88 s on 16 vCPUs (AMD EPYC).", "VASP, vdW-DF-cx single point with band energies (6 atoms, 240 k-points, bands at 689 k-points): 2.9 min on 16 vCPUs (AMD EPYC).", "Together these used 96 vCPU-minutes."]}}